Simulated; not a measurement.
{"formula": "ZnGa4As4S", "space_group": "R3m", "property": "point defect", "of": {"defect": "N on S's site"}, "method": {"name": "r²SCAN supercell at one k-point, searched from several starting structures in PBEsol, corrected for its size, and set against HSE06's band edges", "program": "VASP 6.6.1, with our DFT code for the band edges and the permittivity, and pydefect 0.10.1 for the correction", "known_error": "Twenty-four acceptors' levels were 0.26 eV from measured ones on average, and mostly too deep; formation energies were 0.5 eV off for Schottky and Frenkel pairs, nearly all in halides, and a like calculation of neutral oxygen vacancies was 0.8 eV off."}, "notes": ["Charges from +1 to −1 were calculated, in a supercell of 70 atoms whose images lie 10.5 Å apart. There, at one mean-value k-point, away from Γ, VASP relaxed ten defect structures with PBEsol, and then, with r²SCAN, the best at each charge that the defect held. A relaxation stops, often at its first step in the second functional, once it is predicted to gain under 4 meV more in the first or 8 meV in the second, and that gain is counted. One that runs out of steps may have up to 50 meV left. The size correction (after Kumagai and Oba) uses a static permittivity of 12.3 to 12.8 by axis.", "N₂ is taken as no richer than at 1000 K and 1 bar, and all else is at 0 K.", "Only the nearest neighbours are listed, so longer bonds may be left out."], "caution": "Some of these results are doubtful; see the notes after them.", "values": {"host_band_gap_eV": 1.42, "stable_charges": [0, -1], "transition_levels": [{"charges": "0/-1", "above_valence_band_eV": 0.04, "below_conduction_band_eV": 1.39, "kind": "shallow acceptor"}], "formation_energy_with_fermi_level_at_valence_band_top_eV": {"0": 1.47, "-1": 1.51}, "formation_energy_with_fermi_level_in_mid_gap_eV": 0.8, "growth_for_these_energies": {"favours_the_defect": "most", "chemical_potentials_from_elements_at_0_K_eV": {"N": -1.03, "S": -1.96}, "in_equilibrium_with": ["the phases into which the crystal would decompose, in its place", "N₂ gas at 1000 K and 1 bar", "elemental Zn", "solid ZnS from the Materials Project"]}}, "structure": {"cell": {"a": 3.977, "c": 48.6}, "sites": [["Zn", "3a", 0, 0, 0], ["Ga", "3a", 0, 0, 0.1994], ["Ga", "3a", 0, 0, 0.3978], ["Ga", "3a", 0, 0, 0.6003], ["Ga", "3a", 0, 0, 0.7985], ["As", "3a", 0, 0, 0.1486], ["As", "3a", 0, 0, 0.5496], ["As", "3a", 0, 0, 0.7477], ["As", "3a", 0, 0, 0.9505], ["S", "3a", 0, 0, 0.3501]], "relaxed_in": "r²SCAN", "starting_structure": "a calculated one, made by putting other elements into a structure from the Materials Project or the Crystallography Open Database and relaxing it with the learned potential PET-OMat"}, "ground_state": {"method": "r²SCAN", "program": "our DFT code", "energy_above_hull_meV_per_atom": 22, "magnetic_order": "none"}, "notes_on_the_results": {"notes": ["Aligned by the mean electrostatic potential, HSE06's valence-band top lies 0.16 eV below r²SCAN's, and its conduction-band bottom 0.24 eV above r²SCAN's, whose gap is 1.02 eV with the supercell's settings. Unless it is said below, a deep level stays put while those edges move, so its depth changes by that edge's shift.", "The level (0/−1) is shallow: no deeper state of its hole was found by a search that began in PBEsol, and a hydrogen-like model with a calculated band mass of 0.43 free-electron masses binds it by roughly 0.037 eV.", "At a charge of −1, it has 1 Ga at 1.93 Å and 3 Zn at 2.03 Å, where S had 1 Ga at 2.32 Å and 3 Zn at 2.44 Å.", "These energies put the crystal 22 meV per atom above its competing phases of other formulas, which is within the functional's error, so it is taken as level with them, which narrows the chemical potentials' range or fixes them.", "With the Fermi level at the valence-band top, the formation energy is 3.75 eV at a charge of +1. By these runs that charge is never stable, and in a larger cell the defect may not keep it.", "The remaining notes are on the crystal's structure and ground state.", "At its size, the gap in r²SCAN is typically 20 to 40% too narrow, by our tests, and can be under half the real one."]}, "run_times": {"this_property": ["Our DFT code, r²SCAN single point (10 atoms, 49 k-points): 7 s on 4 vCPUs (Intel Xeon 6975P-C).", "Our DFT code, HSE06 single point with band energies (10 atoms, 100 k-points, bands at 2 k-points): 1.9 min on 16 vCPUs (AMD EPYC).", "Our DFT code, r²SCAN single point with band energies (10 atoms, 100 k-points, bands at 4 k-points): 11 s on 4 vCPUs (AMD EPYC).", "Our DFT code, r²SCAN DFPT Γ-point phonons, permittivity and Born charges with their ground state (10 atoms, 121 k-points, 484-point k-mesh for the density and further k-points of its own for the field's response): 3.0 min on 16 vCPUs (AMD EPYC).", "pydefect, finite-size charge corrections, 9 runs: 2 s each on 4 vCPUs (Intel Xeon), summing to 18 s.", "Its runs, timed or not, include those on the perfect crystal, and any on an element, but not those behind its hull of competing phases."]}}